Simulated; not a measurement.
{"formula": "NbRh2Pt6", "space_group": "C2/m", "property": "plasma frequency and Fermi velocity", "method": {"name": "r²SCAN", "program": "The DFT code and BoltzTraP2 26.3.1", "known_error": "In our tests on 28 metals, its plasma frequencies missed the measured ones by 13% in the median and were mostly too high, most of all in the magnets Fe and FeSn, at 1.7 and 2.6 times the measured."}, "notes": ["BoltzTraP2 interpolated the bands from 9434 irreducible k-points. The sums over the Fermi surface are at 300 K, without spin–orbit coupling. The plasma frequency is Drude's, unscreened. All electrons are taken to have one mean free path λ, which isn't calculated. Correlations that make electrons heavier are left out.", "These are the figures of the magnetic order that is given, and can change much with that order."], "caution": "The crystal's structure or ground state is in some doubt; see the notes after the results.", "structure": {"cell": {"a": 8.842, "b": 3.895, "c": 8.337, "beta": 108.64}, "sites": [["Nb", "2a", 0, 0, 0], ["Rh", "4i", 0.3413, 0, 0.7829], ["Pt", "4i", 0.004, 0, 0.6745], ["Pt", "4i", 0.3321, 0, 0.1097], ["Pt", "4i", 0.3349, 0, 0.4496]], "relaxed_in": "r²SCAN", "starting_structure": "a calculated one from the Alexandria database"}, "values": {"plasma_frequency_eV": 3.82, "rms_fermi_velocity_1e5_m_per_s": 2.82, "resistivity_times_mean_free_path_1e-16_ohm_m2": 10.9, "lowest_plasma_frequency_eV": 3.45, "highest_plasma_frequency_eV": 4.29, "resistivity_times_mean_free_path_along_best_axis_1e-16_ohm_m2": 9.07, "resistivity_times_mean_free_path_along_worst_axis_1e-16_ohm_m2": 12.4, "spin_polarisation_of_current_percent": 0}, "ground_state": {"method": "r²SCAN", "program": "dft", "energy_above_hull_meV_per_atom": 62, "magnetic_order": "ferromagnetic", "kind_of_order_is_decided_in_this_method": false}, "notes_on_the_results": {"notes": ["The plasma frequency is 4.29 eV at 6° from [10−1], 3.68 at 2° from [101] and 3.45 along b, with a root mean square of 3.82.", "The resistivity times λ is 9.07 × 10⁻¹⁶ Ω m² at 9° from [10−1], 12.0 at 5° from [101] and 12.4 along b, with a harmonic mean of 10.9.", "The mean plasma frequency is 2.71 eV for the majority spin and 2.70 eV for the minority spin, which add in squares. In these sums the two spins have 0.52 and 0.54 states per eV and atom, with root-mean-square velocities of 2.86 and 2.79 × 10⁵ m/s. With one relaxation time, the current's spin polarisation is 0%.", "The remaining notes are on the crystal's structure and ground state.", "The crystal lies 62 meV per atom above another structure of this formula, one from Alexandria in space group P4_2/mnm.", "The magnetic order is undecided, since the lowest states are too close to rank with confidence. DFT often gives a metal weak moments that the real one lacks, so this one's may not be real.", "The moments vanish in a run with spin–orbit coupling, so the magnetic order that is given may exist only without it."]}, "run_times": {"this_property": ["r²SCAN single point with band energies, 31 runs (9 atoms, 675 k-points, spin-polarised): from 24 s (bands at 555 k-points) to 99 s (bands at 538 k-points) on 16 vCPUs, summing to 31 min.", "BoltzTraP2, band interpolation and Boltzmann transport, 3 runs (9 atoms, 17 bands): from 7 s (448 irreducible k-points) to 12 s (1,101 irreducible k-points) on 4 vCPUs (AMD EPYC), summing to 27 s.", "BoltzTraP2, band interpolation and Boltzmann transport, 2 runs (9 atoms): 29 s (17 bands, 3,232 irreducible k-points) and 4.1 min (18 bands, 9,434 irreducible k-points) on 32 vCPUs.", "Together these used 11 vCPU-hours."]}}